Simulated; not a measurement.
{"formula": "ScF3", "space_group": "Pm-3m", "property": "spin–orbit splittings at the band edges", "method": {"name": "r²SCAN with spin–orbit coupling", "program": "dft", "known_error": "In our tests on 11 semiconductors with no atom heavier than tellurium, r²SCAN's split-off energies were typically 5% under the measured ones (in Carrier and Wei, arXiv:cond-mat/0403409), while its gaps are usually too narrow, and its spin splittings have had only one test against measurement (Sakano et al., arXiv:1205.3005)."}, "notes": ["The bands, and so the gap, were made self-consistent with spin–orbit coupling, with no atom moved.", "The crystal has an inversion, which with time reversal keeps every level twofold, so no band's spins are split.", "The remaining notes are on the crystal's structure and ground state.", "The gap of a halide in r²SCAN is typically 25 to 35% too narrow, by our tests."], "structure": {"cell": {"a": 4.03}, "sites": [["Sc", "1a", 0, 0, 0], ["F", "3d", 0.5, 0, 0]], "relaxed_in": "r²SCAN", "starting_structure": "a calculated one from the Materials Project"}, "values": {"r²SCAN_gap_without_the_coupling_eV": 6.98, "r²SCAN_gap_with_the_coupling_eV": 6.96, "valence_top_at": "R", "conduction_bottom_at": "Γ", "valence_split_off_energy_eV": 0.032, "valence_spin_splitting_meV": 0, "valence_spin_splitting_coefficient_α_eV_Å": 0, "conduction_split_off_energy_eV": 0.022, "conduction_spin_splitting_meV": 0, "conduction_spin_splitting_coefficient_α_eV_Å": 0}, "ground_state": {"method": "r²SCAN", "program": "dft", "energy_above_hull_meV_per_atom": 0, "magnetic_order": "none"}, "notes_on_the_results": {"notes": ["Without the coupling, the valence edge at R is a threefold level. With it, the edge there is fourfold, counting spins, and a twofold level lies 32 meV lower, which is the split-off energy.", "Without the coupling, the conduction edge at Γ is a threefold level. With it, the edge there is fourfold, counting spins, and a twofold level lies 22 meV higher, which is the split-off energy.", "The remaining notes are on the crystal's structure and ground state.", "The crystal's relaxation began in space group R32 with 4 atoms in the primitive cell, and ended within 0.03 Å of the higher symmetry of space group Pm-3m."]}, "run_times": {"this_property": ["r²SCAN+SOC single point with band energies (4 atoms, 128 k-points, with a search for the band edges over many further k-points): 6 s on 4 vCPUs (AMD EPYC)."]}}